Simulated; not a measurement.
{"material": "HfSi2", "structure_type": "C49", "space_group": "Cmcm (63)", "method": "Plane-wave PAW DFT, on a perfect, fully ordered crystal. r²SCAN, PBEsol and RPBE each relaxed it at 0 K within its space group, and searched its primitive cell for a lower electronic or magnetic state. Each keeps its own lattice. The main method is r²SCAN, whose lattice and moments any further method takes, with no such search. Spin–orbit coupling is left out unless it's named. The linearised Boltzmann equation was solved with harmonic phonons and their couplings from density-functional perturbation theory. It leaves out thermal expansion, anharmonicity, defects, and scattering by other electrons or by spins. A mean resistivity is that of the mean conductivity. A mean free path is the Fermi surface's ρλ over the resistivity, unless it's weighted by the current.", "lab_check": "This method missed its lab check. At room temperature the main method differed from the measured phonon-limited resistivities of 10 compounds by a factor of 1.6 on average (7 too low). Studies of one compound can differ by 70%. It differed from 16 less certain values, most of which include defects' resistance, by a factor of 1.9 on average (15 too low).", "conventional_cell_by_method": {"r²SCAN": {"a_A": 3.6561, "b_A": 14.5896, "c_A": 3.6414}, "PBEsol": {"a_A": 3.65, "b_A": 14.3532, "c_A": 3.6353}, "RPBE": {"a_A": 3.7049, "b_A": 14.7201, "c_A": 3.6765}}, "primitive_cell_in_r²SCAN": {"vectors_A": [[1.828, -7.2948, 0.0], [1.828, 7.2948, 0.0], [0.0, 0.0, 3.6414]], "fractional_sites": [["Hf", 0.8942, 0.1058, 0.75], ["Hf", 0.1058, 0.8942, 0.25], ["Si", 0.2502, 0.7498, 0.75], ["Si", 0.7498, 0.2502, 0.25], ["Si", 0.4468, 0.5532, 0.25], ["Si", 0.5532, 0.4468, 0.75]]}, "by_method": {"r²SCAN": {"resistivity_uohm_cm": {"295 K": {"along a": 14.1, "along b": 35.9, "along c": 11.7, "mean": 16.3}, "373 K": {"along a": 18.6, "along b": 47.5, "along c": 15.4, "mean": 21.5}, "673 K": {"along a": 35.0, "along b": 91.0, "along c": 28.9, "mean": 40.4}}, "at_295_K": {"mean_free_path_nm": {"along a": 14.3, "along b": 11.3, "along c": 14.1}, "current_weighted_mean_free_path_nm": {"along a": 16.0, "along b": 12.2, "along c": 15.5}}, "on_the_0_K_Fermi_surface": {"electron_phonon_coupling": 0.253, "transport_coupling": {"along a": 0.252, "along b": 0.253, "along c": 0.246}, "log_mean_phonon_meV": 23.9, "squared_plasma_energy_eV2": {"along a": 18.4, "along b": 7.29, "along c": 21.7}}}, "PBEsol": {"resistivity_uohm_cm": {"295 K": {"along a": 13.4, "along b": 33.3, "along c": 11.3, "mean": 15.5}, "373 K": {"along a": 17.6, "along b": 44.1, "along c": 14.9, "mean": 20.4}, "673 K": {"along a": 33.4, "along b": 84.7, "along c": 28.4, "mean": 39.0}}, "at_295_K": {"mean_free_path_nm": {"along a": 15.5, "along b": 12.0, "along c": 15.0}, "current_weighted_mean_free_path_nm": {"along a": 17.2, "along b": 13.0, "along c": 16.5}}, "on_the_0_K_Fermi_surface": {"electron_phonon_coupling": 0.223, "transport_coupling": {"along a": 0.219, "along b": 0.223, "along c": 0.216}, "log_mean_phonon_meV": 23.8, "squared_plasma_energy_eV2": {"along a": 17.1, "along b": 7.05, "along c": 20.0}}}, "RPBE": {"resistivity_uohm_cm": {"295 K": {"along a": 15.4, "along b": 40.4, "along c": 13.1, "mean": 18.1}, "373 K": {"along a": 20.3, "along b": 53.5, "along c": 17.3, "mean": 23.8}, "673 K": {"along a": 38.5, "along b": 103.0, "along c": 32.5, "mean": 45.2}}, "at_295_K": {"mean_free_path_nm": {"along a": 12.4, "along b": 9.73, "along c": 12.2}, "current_weighted_mean_free_path_nm": {"along a": 13.8, "along b": 10.5, "along c": 13.5}}, "on_the_0_K_Fermi_surface": {"electron_phonon_coupling": 0.261, "transport_coupling": {"along a": 0.261, "along b": 0.261, "along c": 0.254}, "log_mean_phonon_meV": 22.4, "squared_plasma_energy_eV2": {"along a": 18.0, "along b": 6.92, "along c": 20.6}}}, "r²SCAN with spin–orbit coupling": {"resistivity_uohm_cm": {"295 K": {"along a": 15.4, "along b": 39.8, "along c": 12.5, "mean": 17.6}, "373 K": {"along a": 20.2, "along b": 52.7, "along c": 16.5, "mean": 23.2}, "673 K": {"along a": 38.2, "along b": 101.0, "along c": 30.8, "mean": 43.7}}, "at_295_K": {"mean_free_path_nm": {"along a": 13.2, "along b": 10.4, "along c": 13.2}, "current_weighted_mean_free_path_nm": {"along a": 14.9, "along b": 11.3, "along c": 14.6}}, "on_the_0_K_Fermi_surface": {"electron_phonon_coupling": 0.26, "transport_coupling": {"along a": 0.26, "along b": 0.26, "along c": 0.253}, "log_mean_phonon_meV": 23.8, "squared_plasma_energy_eV2": {"along a": 17.6, "along b": 6.84, "along c": 21.0}}}}, "mean_resistivity_at_295_K": {"range_across_methods_as_percent_of_their_mean": 15.0, "over_copper's_in_the_same_functional": {"r²SCAN": 9.82, "PBEsol": 9.55, "RPBE": 9.7, "r²SCAN with spin–orbit coupling": 10.6}}, "convergence_in_r²SCAN_at_295_K": {"meshes": {"electrons": [16, 16, 16], "phonons": [4, 4, 4], "scattering": [16, 16, 16]}, "compared_with": "only a scattering mesh of half the divisions", "largest_change_of_the_resistivity_along_an_axis_percent": -0.2}, "run_times": ["r²SCAN relaxation of the crystal, with a search for lower electronic states, in the DFT code (6 atoms): 169 s on 16 vCPUs (AMD EPYC).", "PBEsol relaxation of the crystal, with a search for lower electronic states, in the DFT code (6 atoms): 101 s on 32 vCPUs (AMD EPYC).", "RPBE relaxation of the crystal, with a search for lower electronic states, in the DFT code (6 atoms): 105 s on 32 vCPUs (AMD EPYC).", "r²SCAN phonons and phonon-limited resistivity, in the DFT code, 2 runs (6 atoms): 2,298 to 2,693 s each on 32 vCPUs (AMD EPYC).", "PBEsol phonons and phonon-limited resistivity, in the DFT code, 2 runs (6 atoms): 1,292 to 1,337 s each on 32 vCPUs (AMD EPYC).", "RPBE phonons and phonon-limited resistivity, in the DFT code, 2 runs (6 atoms): 1,409 to 1,424 s each on 32 vCPUs (AMD EPYC).", "phonons and phonon-limited resistivity in the DFT code, with no result as it passed its time limit, 2 runs: 18,004 s each on 32 vCPUs (AMD EPYC).", "r²SCAN with spin–orbit coupling phonons and phonon-limited resistivity, in the DFT code, 2 runs (6 atoms): 518 to 531 s each on one H200."]}